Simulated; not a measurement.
{"formula": "Na2Ca(CO3)2", "space_group": "R-3", "property": "refractive index and optical absorption", "method": {"name": "r²SCAN by independent particles, moved to HSE06's gap, without excitons, local fields, phonons or spin–orbit coupling", "program": "dft", "known_error": "In our tests on 54 crystals with direct gaps over 1.2 eV, it missed the refractive index measured below the gap by 3% on average, while Abbe numbers were about a quarter too high, and absorption near the edge was often only half the measured."}, "notes": ["Local fields, which are strong in a molecule or a molecular ion, would lower the index most along its bonds, and can halve the birefringence, though they hardly changed a carbonate's.", "The onsets share the error of HSE06's gap. In our tests on 19 crystals other than halides to which it gave over 6 eV, HSE06 missed the measured gap, mostly an edge of absorption, by 0.65 eV on average, and was usually too narrow.", "Coordinates of k are in the reciprocal axes of the conventional cell.", "The remaining notes are on the crystal's structure and ground state.", "The gap in r²SCAN is typically 20 to 30% too narrow, by our tests."], "values": {"refractive_index_at_long_wavelengths": 1.56, "electronic_permittivity": 2.43, "refractive_index_at_589_nm": 1.57, "refractive_index_at_589_nm_by_polarisation": {"across c": 1.62, "along c": 1.47}, "birefringence_at_long_wavelengths": 0.142, "birefringence_at_589_nm": 0.149, "abbe_number": 65, "onset_of_direct_absorption_at_1_per_μm_eV": 7.19, "onset_above_band_gap_eV": 0.56, "onset_of_direct_absorption_at_10_per_μm_eV": 8.36, "direct_absorption_at_589_nm_per_μm": 0, "efficiency_of_an_ideal_solar_cell_0.5_μm_thick_by_direct_absorption_percent": 0.0}, "measured": ["Measured on Na2Ca(CO3)2 (nyerereite, Cmc21): refractive index 1.5112 (single crystal, at 589 nm, least principal value, natural, K-bearing).", "Measured on Na2Ca(CO3)2 (hexagonal): refractive index 1.547 (single crystal, at 589 nm, in the basal plane).", "Measured on Na2Ca(CO3)2 (zemkorite, P63/mmc): refractive index 1.513 (at 589 nm, along c).", "Measured on Na2Ca(CO3)2 (zemkorite): refractive index 1.535 (at 589 nm, in the basal plane, natural, K-bearing).", "Measured on Na2Ca(CO3)2 (natrofairchildite): refractive index 1.459 (single crystal, at 589 nm, along c).", "Measured on Na2Ca(CO3)2 (zemkorite, P63/mmc): refractive index 1.535 (at 589 nm, in the basal plane)."], "structure": {"cell": {"a": 5.068, "c": 17.707}, "sites": [["Na", "6c", 0, 0, 0.1904], ["Ca", "3a", 0, 0, 0], ["C", "6c", 0, 0, 0.4183], ["O", "18f", 0.0508, 0.2758, 0.5812]], "relaxed_in": "r²SCAN", "starting_structure": "a calculated one from the Open Quantum Materials Database"}, "ground_state": {"method": "r²SCAN", "program": "dft", "energy_above_hull_meV_per_atom": 14, "magnetic_order": "none"}, "notes_on_the_results": {"notes": ["Every transition is moved up by 1.30 eV, which makes the least direct gap 6.92 eV, as in HSE06. The band gap in HSE06 is 6.63 eV, and without phonons nothing is absorbed between the two.", "The transition across r²SCAN's least direct gap, at the zone-boundary point k = (0, 0, 1.5), is forbidden or nearly so: its Kane energy 2|p|²/m is under 0.01 eV. The first transition at that point whose mean Kane energy is 1 eV or more lies 1.48 eV higher.", "The polarisations' onsets lie close together: their spread, from where one reaches 1 per μm to where all do, is 0.02 eV.", "Up to 14 eV, the mean ε₂, smoothed by 0.1 eV, has peaks of 5.5 at 9.1 eV, 1.8 at 10.9 eV and 1.7 at 12.6 eV.", "The remaining notes are on the crystal's structure and ground state.", "Another structure of this formula, in space group Pbca, lies 9 meV per atom below the crystal."]}, "run_times": {"this_property": ["HSE06 single point with band energies (11 atoms, 50 k-points, bands at 2 k-points): 9 s on 16 vCPUs (Intel Xeon).", "r²SCAN single point with independent-particle optics (11 atoms, 196 k-points, 74 bands, k·p interpolation between the k-points): 19 s on 4 vCPUs (Intel Xeon).", "r²SCAN single point with independent-particle optics (11 atoms, 196 k-points, 1 k-point for the optics, 27 empty bands): 11 s on 4 vCPUs (Intel Xeon).", "Together these used 4.4 vCPU-minutes."]}}